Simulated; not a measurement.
{"formula": "CsHgBeF6", "space_group": "C2", "property": "relaxed structure and formation energy", "method": {"name": "r²SCAN", "program": "dft", "known_error": "On oxides and halides in our tests, it missed measured formation enthalpies by 0.07 eV per atom and volumes by 1% on average. Its competing phases and elements may have used any of our builds. Put on one zero, their energies agreed within 0.13 meV per atom in nine of ten, but about one magnetic run in fifty ended in another state."}, "notes": ["The values with spin–orbit coupling rest on a further run, with no atom moved and the spins started along c. All the others leave it out.", "The hull is built from a list of measured and predicted phases of these elements, in the same method. Most of those were relaxed by a learned potential and then loosely by DFT, which in a few left the potential's cell as it was.", "A label such as F1 counts that element's sites, in the structure's order.", "The formation energy is relative to bcc Cs, solid Hg, hcp Be and F₂ molecules.", "Our list of phases has no other structure of this formula, so none was compared.", "Its gap is called direct or indirect in the zone of the magnetic cell, which is twice as large as the crystal's primitive cell and folds its bands.", "r²SCAN can choose the wrong magnetic order, or give one to a crystal that really has none."], "caution": "Some of these results are doubtful; see the notes after them.", "structure": {"cell": {"a": 5.449, "b": 9.202, "c": 6.35, "beta": 89.68}, "sites": [["Cs", "2a", 0, 0, 0], ["Hg", "2b", 0, 0.3037, 0.5], ["Be", "2b", 0, 0.6297, 0.5], ["F", "4c", 0.1836, 0.5307, 0.3853], ["F", "4c", 0.1531, 0.7288, 0.6525], ["F", "4c", 0.143, 0.302, 0.7884]], "relaxed_in": "r²SCAN", "before_relaxation": {"source": "a calculated one from the Alexandria database", "space_group": "C2", "cell": {"a": 5.394, "b": 10.039, "c": 6.412, "beta": 93.65}, "sites": [["Cs", "2a", 0, 0, 0], ["Hg", "2b", 0, 0.283, 0.5], ["Be", "2b", 0, 0.5823, 0.5], ["F", "4c", 0.1587, 0.4881, 0.3662], ["F", "4c", 0.182, 0.6694, 0.6453], ["F", "4c", 0.1896, 0.2754, 0.7858]]}}, "values": {"formation_energy_eV_per_atom": -2.417, "energy_above_hull_meV_per_atom": 39, "cohesive_energy_eV_per_atom": 3.55, "band_gap_eV": 0.76, "gap_is_direct": false, "least_direct_gap_eV": 0.83, "density_g_per_cm3": 4.76, "volume_Å3_per_atom": 17.69, "magnetic_order": "antiferromagnetic", "kind_of_order_is_decided_in_this_method": true, "net_moment_μB_per_formula_unit": 0.0, "formation_energy_with_spin_orbit_eV_per_atom": -2.423, "band_gap_with_spin_orbit_eV": 0.72, "dimensions_of_bonding": 3, "is_polar": true, "nearest_neighbours_Å": {"Be–F": 1.53, "Hg–F": 1.99, "Cs–F": 2.99}, "neighbours": {"Cs": "10 F at 2.99 to 3.59 Å [4 more F at 4.17 to 4.29 Å]", "Hg": "6 F (2 at 1.99, 2 at 2.23 and 2 at 2.43 Å)", "Be": "4 F (2 at 1.53 and 2 at 1.57 Å) [BeF₄ tetrahedron, angles 107 to 113°]", "F1": "1 Be at 1.53 Å, 1 Hg at 2.43 Å and 1 Cs at 3.00 Å", "F2": "1 Be at 1.57 Å, 1 Hg at 2.23 Å and 2 Cs at 3.43 and 3.59 Å", "F3": "1 Hg at 1.99 Å and 2 Cs at 2.99 and 3.18 Å"}, "shortest_distances_of_other_pairs_Å": {"Hg–Be": 3.0}, "lowest_mixture_of_other_formulas": [{"formula": "CsBe2F5", "space_group": "P4_132", "share_of_atoms": 0.444, "formation_energy_eV_per_atom": -3.444, "structure_is_from": "the Materials Project"}, {"formula": "CsHgF4", "space_group": "C2/c", "share_of_atoms": 0.333, "formation_energy_eV_per_atom": -1.927, "structure_is_from": "Alexandria"}, {"formula": "HgF4", "space_group": "P2_1/c", "share_of_atoms": 0.139, "formation_energy_eV_per_atom": -1.067, "structure_is_from": "our own calculations"}, {"formula": "HgF2", "space_group": "Fm-3m", "share_of_atoms": 0.083, "formation_energy_eV_per_atom": -1.614, "structure_is_from": "the Materials Project"}], "energy_above_that_mixture_meV_per_atom": 39}, "notes_on_the_results": {"notes": ["DFT reaches this structure both by itself and after a learned potential has taken the relaxation's first steps. No distortion of lower symmetry was looked for, except any that an order of spins or orbitals brings, so the crystal may be unstable against one.", "The crystal's relaxation moved far from the starting structure.", "Through its 6 F, Hg shares an edge with 1 Be, and corners with 2 Be. Through its 4 F, Be shares an edge with 1 Hg, and corners with 2 Hg. That count leaves out Cs.", "Where a spin is spread over several atoms, as here, the gap in r²SCAN was typically about half of HSE06's in our tests."]}, "run_times": {"relaxation_and_ground_state": ["The learned potential PET-MAD, first guess at the structure, which DFT may not use (9 atoms): 13 s on 4 vCPUs (Intel Xeon).", "r²SCAN single point, 9 runs (9 atoms): from 15 s (128 k-points, light settings) to 38 s (144 k-points, spin-polarised, light settings) on 4 vCPUs (Intel Xeon), summing to 3.8 min.", "r²SCAN single point, 12 runs (spin-polarised): from 7 s (18 atoms, 80 k-points, light settings) to 20 s (18 atoms, 90 k-points, light settings) on 16 vCPUs, summing to 2.9 min.", "r²SCAN relaxation, 5 runs (spin-polarised): from 9 s (9 atoms, 60 k-points, 2 steps) to 81 s (18 atoms, 60 k-points, 9 steps) on 16 vCPUs (Intel Xeon), summing to 2.4 min.", "r²SCAN single point with band energies, 3 runs (18 atoms, spin-polarised): from 9 s (36 k-points, bands at 13 k-points) to 58 s (120 k-points, bands at 132 k-points) on 16 vCPUs (Intel Xeon), summing to 1.8 min.", "r²SCAN+SOC single point with band energies (18 atoms, 36 k-points, bands at 13 k-points): 22 s on 16 vCPUs (Intel Xeon).", "Together these used 2.3 vCPU-hours."]}}